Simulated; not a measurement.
{"formula": "Fr2NaAcI6", "space_group": "Fm-3m", "property": "refractive index and optical absorption", "method": {"name": "r²SCAN+rVV10 by independent particles, moved to HSE06's gap, without excitons, local fields, phonons or spin–orbit coupling", "program": "dft", "known_error": "In our tests on 54 crystals with direct gaps over 1.2 eV, it missed the refractive index measured below the gap by 3% on average, while Abbe numbers were about a quarter too high, and absorption near the edge was often only half the measured."}, "notes": ["If p, d or f levels of I form a band edge, spin–orbit coupling mixes them, which can brighten a weak or forbidden transition, though not one that parity forbids.", "The onsets rest on HSE06's gap, which is too narrow in such halides, and leave out excitons, which lower a real edge and so take back part of that error. In our tests on five, that gap lay from 1.5 eV under the measured edge of absorption to 0.3 above it.", "The remaining notes are on the crystal's structure and ground state.", "Nearly all the compounds of Fr from which the hull is built are copies of like elements' compounds, so a missing competing phase is likelier than usual.", "The gap of a halide in r²SCAN+rVV10 is typically 25 to 35% too narrow, by our tests.", "With spin–orbit coupling a gap in r²SCAN+rVV10 is usually too narrow, so it needn't be nearer the real one than the gap without."], "caution": "Some of these results are doubtful; see the notes after them.", "values": {"refractive_index_at_long_wavelengths": 1.86, "electronic_permittivity": 3.47, "refractive_index_at_589_nm": 1.92, "abbe_number": 22, "onset_of_direct_absorption_at_1_per_μm_eV": 4.77, "onset_above_band_gap_eV": 0.26, "onset_of_direct_absorption_at_10_per_μm_eV": 4.94, "direct_absorption_at_589_nm_per_μm": 0, "efficiency_of_an_ideal_solar_cell_0.5_μm_thick_by_direct_absorption_percent": 0.0}, "structure": {"cell": {"a": 12.542}, "sites": [["Fr", "8c", 0.25, 0.25, 0.25], ["Na", "4a", 0, 0, 0], ["Ac", "4b", 0.5, 0.5, 0.5], ["I", "24e", 0.2442, 0, 0]], "relaxed_in": "r²SCAN+rVV10", "starting_structure": "a guess, made by putting other elements into another crystal's structure, with its cell estimated from like compounds, by learned potentials and a fit to DFT's volumes"}, "ground_state": {"method": "r²SCAN+rVV10", "program": "dft", "energy_above_hull_meV_per_atom": 48, "magnetic_order": "none"}, "notes_on_the_results": {"notes": ["Every transition is moved up by 0.42 eV, which makes the least direct gap 4.51 eV, as in HSE06. That is also its band gap.", "The transition across r²SCAN+rVV10's least direct gap, at Γ, is forbidden or nearly so: its Kane energy 2|p|²/m is under 0.01 eV. The first transition at that point whose mean Kane energy is 1 eV or more lies 0.27 eV higher.", "Up to 12 eV, the mean ε₂, smoothed by 0.1 eV, has peaks of 5.0 at 5.3 eV, 6.6 at 7.3 eV and 2.5 at 10.4 eV.", "Spin–orbit coupling, which is left out, narrows the least direct gap by 0.23 eV, and may move the onsets by as much."]}, "run_times": {"this_property": ["HSE06 single point with band energies (10 atoms, 16 k-points, bands at 2 k-points): 24 s on 32 vCPUs (Intel Xeon).", "r²SCAN+rVV10 single point with independent-particle optics, 2 runs (10 atoms, 4×4×4 k-mesh): 2.0 min (1 k-point for the optics, 48 empty bands) and 12 min (92 empty bands, k·p interpolation between the k-points) on 4 vCPUs (Intel Xeon).", "Together these used 69 vCPU-minutes."]}}